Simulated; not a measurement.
{"formula": "MgCoZn12", "space_group": "C2/m", "property": "plasma frequency and Fermi velocity", "method": {"name": "r²SCAN", "program": "The DFT code and BoltzTraP2 26.3.1", "known_error": "In our tests on 28 metals, its plasma frequencies missed the measured ones by 13% in the median and were mostly too high, most of all in the magnets Fe and FeSn, at 1.7 and 2.6 times the measured."}, "notes": ["BoltzTraP2 interpolated the bands from 803 irreducible k-points. The sums over the Fermi surface are at 300 K, without spin–orbit coupling. The plasma frequency is Drude's, unscreened. All electrons are taken to have one mean free path λ, which isn't calculated. Correlations that make electrons heavier are left out.", "The remaining notes are on the crystal's structure and ground state.", "r²SCAN puts the magnetic metals Cr, Fe and Co too low in energy beside many of their compounds, so one that has been made can seem unstable, most of all where that element is among its competing phases."], "values": {"plasma_frequency_eV": 5.52, "rms_fermi_velocity_1e5_m_per_s": 8.3, "resistivity_times_mean_free_path_1e-16_ohm_m2": 14.2, "lowest_plasma_frequency_eV": 5.12, "highest_plasma_frequency_eV": 6.02, "resistivity_times_mean_free_path_along_best_axis_1e-16_ohm_m2": 12.3, "resistivity_times_mean_free_path_along_worst_axis_1e-16_ohm_m2": 16.6}, "structure": {"cell": {"a": 10.662, "b": 7.154, "c": 5.378, "beta": 103.56}, "sites": [["Mg", "2a", 0, 0, 0], ["Co", "2c", 0, 0, 0.5], ["Zn", "4i", 0.2234, 0, 0.3873], ["Zn", "4i", 0.384, 0, 0.0523], ["Zn", "8j", 0.0753, 0.3051, 0.3326], ["Zn", "8j", 0.1798, 0.1846, 0.7907]], "relaxed_in": "r²SCAN", "starting_structure": "a calculated one, made by putting other elements into a structure from the Materials Project or the Crystallography Open Database and relaxing it with the learned potential PET-OMat"}, "ground_state": {"method": "r²SCAN", "program": "dft", "energy_above_hull_meV_per_atom": 35, "magnetic_order": "none"}, "notes_on_the_results": {"notes": ["The plasma frequency is 6.02 eV at 9° from the normal to the ab plane, 5.37 along b and 5.12 at 9° from a, with a root mean square of 5.52. On their own k-mesh, these sums have 0.24 states per eV and atom at the Fermi level.", "The resistivity times λ is 12.3 × 10⁻¹⁶ Ω m² at 7° from the normal to the ab plane, 14.2 along b and 16.6 at 7° from a, with a harmonic mean of 14.2."]}, "run_times": {"this_property": ["r²SCAN single point with band energies, 5 runs (14 atoms, 216 k-points): from 15 s (bands at 129 k-points) to 31 s (bands at 320 k-points) on 16 vCPUs (AMD EPYC), summing to 2.0 min.", "BoltzTraP2, band interpolation and Boltzmann transport, 3 runs (14 atoms, 5 bands): from 8 s (129 irreducible k-points) to 10 s (281 irreducible k-points) on 4 vCPUs (AMD EPYC), summing to 27 s.", "Together these used 34 vCPU-minutes."]}}